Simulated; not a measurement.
{"title": "Selective deposition: Ru(EtCp)₂ [bis(ethylcyclopentadienyl)ruthenium] on a layer of the inhibitor BuPO₃H₂ [butylphosphonic acid] on amorphous WO₃ with 4.1 OH per nm² (a model of tungsten's native oxide)", "layer": {"each_molecule_binds_by": "BuPO₃H₂ + OH* → PC₄H₁₀O₃* + H₂O", "molecules_in_the_full_cell": 2, "molecules_per_nm2": 1.4, "note": "The layer is taken as given here, whether or not it would form and last at a process's temperature."}, "notation": "A star marks what is bound to the surface, and an inhibitor's group is written as its formula in square brackets.", "series": [{"series": "Selective deposition: Ru(EtCp)₂ [bis(ethylcyclopentadienyl)ruthenium] on a layer of BuPO₃H₂ [butylphosphonic acid] on each surface", "what_changes": "the surface"}, {"series": "Selective deposition: each precursor on a layer of BuPO₃H₂ [butylphosphonic acid] on amorphous WO₃ with 4.1 OH per nm² (a model of tungsten's native oxide)", "what_changes": "the precursor"}, {"series": "Selective deposition: Ru(EtCp)₂ [bis(ethylcyclopentadienyl)ruthenium] on a layer of each inhibitor on amorphous WO₃ with 4.1 OH per nm² (a model of tungsten's native oxide)", "what_changes": "the inhibitor"}], "method": {"slab": "The slab is a free film of fixed area, which a learned potential quenched from the melt, gave three split water molecules on top, and annealed. r²SCAN+rVV10 then relaxed it, and found no lower form in three anneals of 2 ps from 700 K. Its lower part is held, and its back is bare. Learned potentials proposed the layer's packing. For this record DFT relaxed all but the 41 held atoms of the slab's 137 (W₂₄P₂C₈H₂₄O₇₉), in a periodic cell of 13.00 by 13.00 Å at 120° (1.46 nm²) that is 30 Å high. Those atoms and that height are the full layer's.", "dft": "Plane-wave PAW DFT, with a cutoff of 540 eV (around which the plane waves fade out), the Γ point alone, Gaussian smearing of 0.01 eV and a dipole correction. Each gas is one molecule in a box, at the same cutoff. Structures were converged on r²SCAN+rVV10's own forces, to 0.05 eV/Å, or at worst 0.1, unless a doubt says otherwise, by our optimiser, in which a learned potential only chooses the next point. Each energy is then a single point with a search for lower electronic states, magnetic ones included. The values in HSE06-D3(BJ), optB88-vdW and rev-vdW-DF2 are such single points on r²SCAN+rVV10's structures, and not those methods' own minima or saddles.", "search": "The structures were proposed by the potential PET-MAD (PET-MAD-S 1.6, learned from r²SCAN without spin), with D3(BJ) added. For binding, the whole precursor was dropped on the layer from up to 32 starts, and the lowest were briefly annealed with the layer. A reaction's own start counts as bound too, unless the potential's way in to it has a hump that would hinder it. A lower start behind such a hump is noted, or listed as a reaction if it binds by over 1.8 eV. Each search's energies count from the lowest, in DFT, of a few forms of the layer alone, among them any lower one that it had itself made. These reactions were searched, unless a note says otherwise: the sort that is fastest on the clean face and up to two others, at the roomiest places that the layer leaves, and the likeliest of a few sorts of attack on the inhibitor. For each, the precursor was lowered into the layer from up to 32 starts, held with its bonds half made, and annealed. The lowest structures were climbed to saddles, or scanned along those bonds. Where the top was low, the precursor was also drawn back out by stages, to look for a higher point on its way in. DFT then converged the best path's top and its products, but didn't follow the path between them. A saddle has a negative curvature in DFT along the reacting bonds, and may have soft unstable motions besides. Where none was reached, the top is a structure that springs held, without the springs' energy, which can lie above or below the true saddle. Where the way in has a top too, the values are for the one whose free energy at 500 K is estimated to be higher, and each rate takes whichever is higher by its own method and temperature. A second learned potential also annealed some of the best structures, and its structure is used where DFT found that clearly lower. A lower pose or path, or another reaction altogether, may exist.", "warnings": "The optimiser's points go through the program's interface for dynamics, which can warn of a trajectory's energy whenever the search jumps to an unrelated structure. A real change of electronic state at a given structure shows against its single point, and is then listed as a doubt.", "states": "All of these are r²SCAN+rVV10's, unless a key names another method. An atom's number is its place in the cell, and a bonded neighbour is any atom within about 1.3 times the sum of the covalent radii, which at a saddle can be a mere contact. Energies count from the surface before the step, with any arriving gas far away. Atoms' moments are Hirshfeld's. A slab's gap and edges are those of the whole thin slab at its k-points, surface states and underside included, so they aren't the material's own. The dipole is the whole cell's, and is positive where its positive end is on top. The room above a site is the mean distance to the inhibitors' nearest heavy atom from points 1.5, 3 and 4.5 Å above it, each counted up to 6 Å. Positions are those of the precursor and the atoms that hold it, with the vacuum along +z.", "rates": "Rates are by transition-state theory, from each named method's energies on r²SCAN+rVV10's structures, with a value for each temperature. The spread is the range of the methods' logarithms. rev-vdW-DF2 and optB88-vdW are close kin, so their agreement shows little. Gases are ideal, with their translation, rigid rotation, symmetry number and spin. Estimated vibrations come from a rule of ours, which turns a gas's rigid motions into soft vibrations and is fitted to calculated ones, so their prefactors are only typical ones. On 919 calculated states, most of them outside that fit, it misses the free energy's thermal part by 12% on average (about 13-fold in a rate at 280 °C), and by far more with bulky ligands, so it's shifted to match a like calculated state where there is one. For a bulky precursor that is bonded or reacting on an insulator's layer, that shift instead comes from fits of ours to how tightly its structure is held, made on about 4,000 calculated states. With each face left out in turn, they miss those states' thermal part by 5% on average (about threefold in a rate at 250 °C). They're less sure in the most crowded states, and at a top that is no saddle. Every site is taken to cover 0.2 nm², to match the calculated one, to ignore its neighbours and to trap each molecule that strikes it while it's empty. Desorption follows from that by detailed balance. “At once” marks a constant over kT/h, about 10¹³ s⁻¹, where this theory fails and no spread is given. A reaction's rate is how fast an unreacted site is converted for good, if that were its only reaction. A product can fall back until its by-product leaves, or until a further step uses it up, which is assumed to take a second. Only the time that a site spends unreacted is counted, so a rate can exceed that step's. The rate includes the wait for a molecule, so it can't exceed the collisions, and methods that all reach that limit may still differ on the barrier. Tunnelling, other conformers and a weakly bound molecule's free gliding are left out, so the spread isn't the whole error. These are single steps on an ideal face, and not rates of growth."}, "known_errors": ["A second check judged r²SCAN+rVV10's mean errors by pass marks that we fixed beforehand. Its measurements are mostly of small molecules, and its desorptions mostly of weakly bound ones, near 200 K. The 55 free-energy barriers to desorption from metals were 22% off, mostly too high, which passes, but is no better than guessing one value for all (rev-vdW-DF2 was 30% off, mostly too low, and misses). Without Au and Ag r²SCAN+rVV10's error is 32%, which would miss. The 31 on bare oxides and graphite were 18% off, which passes (rev-vdW-DF2 was 29% off, and misses). The 20 prefactors of desorption were 1.5 decades off, mostly too high, which only just passes, but is no better than guessing one value for all. The 16 free-energy barriers to a first reaction on metals were 26% off, mostly too low, which misses (rev-vdW-DF2 was 26% off, mostly too low, and misses). The 14 free-energy barriers to a layer's decomposition on metals were 51% off, mostly too high, which misses, and is no better than guessing one value for all (rev-vdW-DF2 was 50% off, and misses). The worst was four times too high, in a perfect layer that left its fragments no free site, and 3 more layers gave no value. The 10 chances that a precursor reacts at a collision were 4.2 decades off, too high in 8, which misses, and is no better than guessing one value for all (rev-vdW-DF2 was 4.0 decades off, too high in 8, and misses). About half of those references are our estimates from the dose that saturates a face, whereas the calculation is for its best site. The 12 chances that H₂ or CH₄ reacts at a collision with a metal were 1.6 decades off, too high in 12, which passes (rev-vdW-DF2 was 1.0 decades off, too high in 10, and passes). The 43 full layers' densities were 27% off, which misses. On metals the outcome was right for 42 of 43 molecules that react on heating, and 18 of 27 that leave whole, which misses. Another 5 of its slowest cases hadn't ended. No rate was checked for a precursor of Mo, Ru or Hf, on a native oxide, or for any precursor on a layer.", "The layer is one packing in a small periodic cell, on an ideal slab, and a missing molecule repeats in every cell. A real layer has a range of gaps, and boundaries and dirt, and can spread aside to make room. A co-reactant can also change it, as by hydrolysing a silane's remaining ligands. So these numbers don't say whether a real film grows. No barrier in a layer has been checked against a measurement.", "Forty cases on layers were searched again, from another seed and with twice the effort. In r²SCAN+rVV10, 76 bound states moved by 0.06 eV on average (5% of the binding), and three were lower by 0.2 to 0.9 eV. 126 reactions' tops moved by 0.15 eV (13% of their mean distance from the gas's level): 12 were lower by 0.2 to 1.3 eV, and 14 higher by 0.2 to 1.0. Both searches share their potentials and their rules for sites, and can miss the same path.", "Outside the rates, energies are electronic ones, extrapolated to no smearing, with no zero-point, thermal or entropy terms and no spin–orbit coupling. They hold for this slab and coverage, and the slab's size wasn't varied for this case.", "These are calculated steps on ideal slabs, and no forecast of whether or where a film grows, even where the methods agree. A rule that we built on such steps called 22 of 50 published cases of selective deposition rightly (44%), where always saying “no selectivity” gets 25."], "doubts": ["This is one patch of 1.5 nm² of one glass, whose sites differ from each other and from other patches'. All of its W is W(VI), where a real native oxide has lower oxides and the metal beneath it, which can take or give electrons."], "on_the_full_layer": {"doubts": ["Some of these results are doubtful; see the notes after them."], "the_layer_alone": {"room_above_the_roomiest_site_Å": 4.3, "gap_eV": {"r²SCAN+rVV10": 2.77, "HSE06-D3(BJ)": 3.77}, "band_edges_from_the_vacuum_eV": {"r²SCAN+rVV10": {"highest_filled": -7.62, "lowest_empty": -4.85}, "HSE06-D3(BJ)": {"highest_filled": -8.41, "lowest_empty": -4.64}}, "dipole_e_Å": 0.78}, "binding": {"doubts": ["Some of these results are doubtful; see the notes after them."], "value": {"quantity": "adsorption energy of the whole precursor, which is negative where it binds", "eV": {"r²SCAN+rVV10": -0.95, "HSE06-D3(BJ)": -1.04, "optB88-vdW": -1.23, "rev-vdW-DF2": -0.86}, "agreement": "The slab's 4 methods with dispersion agree on the sign, and span 0.37 eV, or 39% of r²SCAN+rVV10's value."}, "shortest_distances_Å": {"its H to the face's O": 2.32}, "height_of_its_Ru_above_the_undisturbed_layer's_highest_heavy_atom_Å": 0.4, "bader_charge_of_the_bound_molecule_e": 0.11, "notes": ["HSE06-D3(BJ)'s values are less sure, since the program warned of the bound precursor and the layer alone (dispersion reference change)."], "notes_on_the_results": {"doubts": ["r²SCAN+rVV10 gives the bound precursor a fractional moment (0.18), as when it spreads a charge too widely."]}}, "reactions": [{"sort": "exchange of its EtCp with the face's O–H", "equation": "O–H* + Ru(EtCp)₂ → O–Ru(EtCp)* + EtCpH"}, {"sort": "an attack at the inhibitor's own O–H, with the precursor bonding to that group's free O", "equation": "[C₄H₉O₃P]H* + Ru(EtCp)₂ → [C₄H₉O₃P]Ru(EtCp)* + EtCpH", "outcome": "DFT converged a saddle, which in the learned potential leads from the whole precursor to the products. On the way in between the inhibitors, the potential found no hump that lay above both its own top of the reaction and a level 1.1 eV under the gas.", "doubts": ["Some of these results are doubtful; see the notes after them."], "values": [{"quantity": "energy of the saddle, from the layer and the gas apart", "eV": {"r²SCAN+rVV10": 1.55, "HSE06-D3(BJ)": 1.97, "optB88-vdW": 1.09, "rev-vdW-DF2": 1.6}, "agreement": "The slab's 4 methods with dispersion agree on the sign, and span 0.88 eV, or 57% of r²SCAN+rVV10's value."}, {"quantity": "barrier, from the bound precursor to the saddle", "eV": {"r²SCAN+rVV10": 2.5, "HSE06-D3(BJ)": 3.0, "optB88-vdW": 2.32, "rev-vdW-DF2": 2.47}, "agreement": "The slab's 4 methods with dispersion span 0.68 eV, or 27% of r²SCAN+rVV10's value."}, {"quantity": "reaction energy with all the products on the surface, from the layer and the gas apart", "eV": {"r²SCAN+rVV10": 0.62, "HSE06-D3(BJ)": 0.84, "optB88-vdW": 0.2, "rev-vdW-DF2": 0.7}, "agreement": "The slab's 4 methods with dispersion agree on the sign, and span 0.64 eV, or 103% of r²SCAN+rVV10's value."}, {"quantity": "reaction energy with its last product in the gas, from the layer and the gas apart", "eV": {"r²SCAN+rVV10": 1.77, "HSE06-D3(BJ)": 1.88, "optB88-vdW": 1.39, "rev-vdW-DF2": 1.73}, "agreement": "The slab's 4 methods with dispersion agree on the sign, and span 0.49 eV, or 28% of r²SCAN+rVV10's value."}], "notes": ["HSE06-D3(BJ)'s values are less sure, since the program warned of the reaction's top, the products on the surface, the surface without what leaves and the layer alone (dispersion reference change, gap may close, unstable filling)."], "states": [{"state": "the reaction's top", "energy_eV": 1.55, "lengths_Å": {"H137–C139": 1.3, "Ru138–O126": 2.11, "O127–H137": 1.33, "Ru138–C139": 3.02, "Ru138–C140": 2.48, "Ru138–C143": 2.18, "Ru138–C144": 2.5, "Ru138–C145": 3.04}, "height_of_its_Ru_above_the_undisturbed_layer's_highest_heavy_atom_Å": 0.4, "bonded_neighbours_Å": {"O126": "P124 1.51, Ru138 2.11", "O127": "P124 1.52", "H137": "C139 1.30"}, "bader_charges_e": {"O126": -1.49, "O127": -1.44, "H137": 0.42, "Ru138": 0.9, "C139": -0.18}, "moments_muB": {"cell": -0.93, "Ru138": -0.28, "W80": -0.11}, "gap_eV": {"r²SCAN+rVV10": 0.0, "HSE06-D3(BJ)": 0.0}, "dipole_e_Å": 1.56}, {"state": "the products on the surface", "energy_eV": 0.62, "lengths_Å": {"H137–C139": 1.09, "Ru138–O126": 2.13, "O127–H137": 3.22, "Ru138–C139": 2.74, "Ru138–C140": 2.28, "Ru138–C143": 2.16, "Ru138–C144": 2.15, "Ru138–C145": 2.24}, "height_of_its_Ru_above_the_undisturbed_layer's_highest_heavy_atom_Å": 0.3, "bonded_neighbours_Å": {"O126": "P124 1.52, Ru138 2.13", "O127": "P124 1.48", "H137": "C139 1.09", "Ru138": "O126 2.13, 9 C at 2.15 to 2.28"}, "bader_charges_e": {"O126": -1.47, "O127": -1.51, "H137": 0.04, "Ru138": 0.9, "C139": 0.07}, "gap_eV": {"r²SCAN+rVV10": 0.28, "HSE06-D3(BJ)": 1.09}, "dipole_e_Å": 1.25}, {"state": "the surface without what leaves", "energy_eV": 1.77, "lengths_Å": {"Ru138–O126": 2.13}, "height_of_its_Ru_above_the_undisturbed_layer's_highest_heavy_atom_Å": -0.7, "bonded_neighbours_Å": {"O126": "P124 1.53, Ru138 2.13", "O127": "P124 1.53, Ru138 2.11"}, "bader_charges_e": {"O126": -1.46, "O127": -1.44, "Ru138": 0.9}, "moments_muB": {"cell": 0.0, "Ru138": -0.22}, "gap_eV": {"r²SCAN+rVV10": 0.01, "HSE06-D3(BJ)": 0.04}, "dipole_e_Å": 1.0}], "notes_on_the_results": {"doubts": ["r²SCAN+rVV10 gives the reaction's top a moment that doesn't fit its count of electrons, so part of an electron has probably moved between the precursor and the face."]}}], "not_searched": ["The clean face's reaction Ru(EtCp)₂ → Ru(EtCp)* + EtCp* wasn't searched here.", "The clean face's reaction Ru(EtCp)₂ → C₁₄H₁₇Ru* + H*, by C–H scission wasn't searched here."], "rates": {"celsius": [150, 250, 350], "gas_pressure_Pa": 10, "log10_collisions_with_a_site_per_second": [4.2, 4.1, 4.1], "the_whole_molecule": {"vibrations": "estimated", "entropy_of_adsorption_J_per_mol_K_at_250_C_and_1_bar": -198, "desorption": {"log10_prefactor_per_second_at_250_C": 18.2, "arrhenius_activation_energy_eV_at_250_C": {"r²SCAN+rVV10": 0.94, "rev-vdW-DF2": 0.86, "optB88-vdW": 1.23, "HSE06-D3(BJ)": 1.03}, "log10_rate_constant_per_second": {"r²SCAN+rVV10": [7.0, 9.2, 10.6], "rev-vdW-DF2": [8.0, 10.0, 11.3], "optB88-vdW": [3.6, 6.4, 8.3], "HSE06-D3(BJ)": [5.9, 8.3, 9.9], "spread": [4.4, 3.6, 3.0]}}, "log10_share_of_sites_taken_if_it_did_not_react": {"r²SCAN+rVV10": [-2.8, -5.0, -6.5], "rev-vdW-DF2": [-3.8, -5.8, -7.2], "optB88-vdW": [-0.1, -2.3, -4.2], "HSE06-D3(BJ)": [-1.7, -4.1, -5.8], "spread": [3.7, 3.5, 3.0]}}, "reactions": [{"equation": "O–H* + Ru(EtCp)₂ → O–Ru(EtCp)* + EtCpH"}, {"equation": "[C₄H₉O₃P]H* + Ru(EtCp)₂ → [C₄H₉O₃P]Ru(EtCp)* + EtCpH, where the inhibitor's group is in square brackets", "vibrations": "estimated", "over_its_transition_state_from_the_bound_molecule": {"log10_prefactor_per_second_at_250_C": 12.5, "log10_rate_constant_per_second": {"r²SCAN+rVV10": [-17.4, -11.7, -7.8], "rev-vdW-DF2": [-17.0, -11.4, -7.5], "optB88-vdW": [-15.3, -10.0, -6.4], "HSE06-D3(BJ)": [-23.4, -16.6, -11.9], "spread": [8.1, 6.6, 5.5]}}, "log10_rate_per_site_per_second_if_it_were_the_only_reaction": {"r²SCAN+rVV10": [-20.2, -16.7, -14.3], "rev-vdW-DF2": [-20.8, -17.2, -14.7], "optB88-vdW": [-15.4, -12.3, -10.6], "HSE06-D3(BJ)": [-25.2, -20.7, -17.7], "spread": [9.8, 8.4, 7.1]}}]}, "notes_on_the_results": {"doubts": ["D3's coefficients for W switch near these structures, by a step of about 0.13 eV for each such atom, so HSE06-D3(BJ)'s values are less sure."]}}, "run_times": ["annealing of the layer with the learned potential PET-MAD and D3(BJ), 2 runs (121 to 137 atoms): 462 to 463 s each on 16 vCPUs (AMD EPYC).", "search for the precursor's poses on the layer with the learned potential PET-MAD and D3(BJ), 2 runs (154 to 170 atoms): 1,046 to 1,308 s each on 16 vCPUs (AMD EPYC).", "search for the precursor's reaction in the layer with the learned potential PET-MAD and D3(BJ), 4 runs (154 to 170 atoms): 3,030 to 4,396 s each on 16 vCPUs (AMD EPYC, Intel Xeon).", "r²SCAN+rVV10 relaxation of a molecule in the DFT code, with the learned potential PET-MAD choosing the steps, 2 runs (33 atoms): 48 to 336 s each on 16 vCPUs (AMD EPYC).", "r²SCAN+rVV10 single point of a molecule in the DFT code, with a search for lower electronic states (33 atoms): 36 s on 16 vCPUs (AMD EPYC).", "r²SCAN+rVV10 relaxation, with the learned potential PET-MAD choosing the steps, 18 runs (121 to 170 atoms): 26 to 1,378 s each on 16 vCPUs (AMD EPYC, Intel Xeon).", "anneals by molecular dynamics, and relaxations with a learned potential, and not DFT, 6 runs (154 to 170 atoms): 137 to 193 s each on one shared H100.", "r²SCAN+rVV10 single point, with a search for lower electronic states, 18 runs (121 to 170 atoms): 111 to 1,115 s each on 16 vCPUs (AMD EPYC, Intel Xeon).", "r²SCAN+rVV10 search for a saddle in the DFT code, with the learned potential PET-MAD choosing the steps, 9 runs (154 to 170 atoms): 287 to 2,467 s each on 16 vCPUs (AMD EPYC, Intel Xeon).", "r²SCAN+rVV10 relaxation of a molecule in the DFT code, with the learned potential PET-MAD choosing the steps (17 atoms): 26 s on 8 vCPUs (AMD EPYC).", "r²SCAN+rVV10 single point of a molecule in the DFT code, with a search for lower electronic states (17 atoms): 52 s on 8 vCPUs (AMD EPYC).", "rev-vdW-DF2 single point, with a search for lower electronic states, 2 runs (121 to 137 atoms): 48 to 109 s each on 16 vCPUs (AMD EPYC, Intel Xeon).", "optB88-vdW single point, with a search for lower electronic states, 2 runs (121 to 137 atoms): 47 to 202 s each on 16 vCPUs (AMD EPYC, Intel Xeon).", "HSE06-D3(BJ) single point, with a search for lower electronic states, 2 runs (121 to 137 atoms): 338 to 341 s each on 16 vCPUs (AMD EPYC).", "rev-vdW-DF2 single point of a molecule in the DFT code, with a search for lower electronic states (33 atoms): 32 s on 16 vCPUs (AMD EPYC).", "optB88-vdW single point of a molecule in the DFT code, with a search for lower electronic states (33 atoms): 22 s on 16 vCPUs (AMD EPYC).", "HSE06-D3(BJ) single point of a molecule in the DFT code, with a search for lower electronic states (33 atoms): 10 s on one H200.", "rev-vdW-DF2 single point of a molecule in the DFT code, with a search for lower electronic states (17 atoms): 24 s on 8 vCPUs (AMD EPYC).", "optB88-vdW single point of a molecule in the DFT code, with a search for lower electronic states (17 atoms): 18 s on 8 vCPUs (AMD EPYC).", "HSE06-D3(BJ) single point of a molecule in the DFT code, with a search for lower electronic states (17 atoms): 34 s on 8 vCPUs (AMD EPYC).", "rev-vdW-DF2 single points on 7 structures in the DFT code, with a search for lower electronic states, 2 runs (154 to 170 atoms): 555 to 2,025 s each on 16 vCPUs (AMD EPYC, Intel Xeon).", "optB88-vdW single points on 7 structures in the DFT code, with a search for lower electronic states, 2 runs (154 to 170 atoms): 875 to 942 s each on 16 vCPUs (AMD EPYC, Intel Xeon).", "HSE06-D3(BJ) single points on 7 structures in the DFT code, with a search for lower electronic states, 2 runs (154 to 170 atoms): 3,347 to 7,857 s each on 16 vCPUs (AMD EPYC)."]}